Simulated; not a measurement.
{"formula": "AgZnAl2", "space_group": "R-3m", "property": "electron–phonon coupling and superconductivity", "method": {"name": "Harmonic phonons and their coupling to the electrons by linear response in r²SCAN, without spin–orbit coupling, and then the isotropic Eliashberg equations, with an assumed μ* of 0.13, the conventional value (arXiv:cond-mat/9604124), which we take at the phonons' root mean square energy", "program": "dft", "known_error": "In our tests on 39 superconductors it gave 0.3 to 5.5 times the measured transition temperature, and typically 1.3 times, on 20 its λ was typically 1.5 times the value inferred from experiment, and a few metals that hardly superconduct, or don't, got transitions of up to 12 K."}, "notes": ["The mesh of phonons stands for a supercell 12 Å wide. The electrons' smearing of 0.4 eV, with which the phonons were calculated, can hide a weak charge-density wave. For the sums over the Fermi surface, the phonons and their coupling were interpolated onto a much denser mesh.", "A transition temperature of zero means that none was found down to 0.1 K.", "Our own script gets the gap at 0 K, which is Δ and not 2Δ, from the isotropic transition by Mitrović's fit, the coherence length from that gap, and the penetration depth from λ and the plasma energy, as means over directions for a crystal without defects."], "caution": "Some of these results are doubtful; see the notes after them.", "values": {"electron_phonon_coupling_lambda": 0.4, "lambda_by_the_element_that_moves": {"Ag": 0.09, "Zn": 0.11, "Al": 0.2}, "three_lowest_branches_share_of_lambda_percent": 35, "most_strongly_coupled_share_of_the_zone_that_gives_half_of_lambda_percent": 43, "superconducting_temperature_K": 0.26, "superconducting_temperature_at_other_mu_star_K": {"0.10": 0.63, "0.16": 0}, "superconducting_temperature_anisotropic_K": 0.3, "superconducting_temperature_by_mcmillans_formula_K": 0.32, "superconducting_temperature_by_allen_and_dynes_formula_K": 0.32, "superconducting_gap_meV": 0.039, "london_penetration_depth_nm": 31, "coherence_length_nm": 4400, "sommerfeld_coefficient_with_phonon_enhancement_mJ_per_K2_per_mol_of_formula_units": 3.5, "states_of_both_spins_at_fermi_level_per_eV_per_atom": 0.26, "plasma_energy_eV": 7.5, "root_mean_square_fermi_speed_1e6_m_per_s": 1.15, "coupling_weighted_logarithmic_mean_phonon_energy_meV": 16, "coupling_weighted_root_mean_square_phonon_energy_meV": 22, "lambda_times_mean_square_phonon_energy_meV2": 190, "phonon_energy_below_which_half_of_lambda_lies_meV": 17, "highest_phonon_energy_meV": 37}, "structure": {"cell": {"a": 2.933, "c": 25.709}, "sites": [["Ag", "3a", 0, 0, 0], ["Zn", "3b", 0, 0, 0.5], ["Al", "6c", 0, 0, 0.2482]], "relaxed_in": "r²SCAN", "starting_structure": "a calculated one from the Alexandria database"}, "ground_state": {"method": "r²SCAN", "program": "dft", "energy_above_hull_meV_per_atom": 28, "magnetic_order": "none"}, "notes_on_the_results": {"notes": ["The anisotropic transition temperature is from equations that let the gap vary over the Fermi surface, and follow the density of states away from the Fermi level. At a quarter of that temperature, the middle 90% of the states at the Fermi level have gaps of 0.031 to 0.055 meV, a spread of 54% of their mean. With a transition under 1 K, that spread is unsure, and isn't among the values.", "With an eighth of the points on the mesh for the Fermi surface, λ comes out 1% lower, and the transition within 0.1 K. The full mesh's density of states is within 3% of the converged one. The phonons' own mesh wasn't refined. The phonons were calculated directly at none of the wavevectors that would double the primitive cell, so an instability there could be missed."]}, "run_times": {"this_property": ["r²SCAN single point (4 atoms, 169 k-points): 3 s on 4 vCPUs (AMD EPYC).", "r²SCAN relaxation (4 atoms, 675 k-points, 4 steps): 6 s on 4 vCPUs (AMD EPYC).", "r²SCAN relaxation (4 atoms, 3,456 k-points, 4 steps): 9 s on 16 vCPUs (Intel Xeon).", "r²SCAN DFPT electron–phonon coupling with its ground state, Boltzmann resistivity and Eliashberg equations (4 atoms, 675 k-points, 25-point q-mesh, 12,800-point fine k- and q-mesh): 13 min on 16 vCPUs (AMD EPYC).", "Together these used 3.6 vCPU-hours."]}}